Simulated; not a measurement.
{"formula": "Ag3Sn", "space_group": "Cmcm", "property": "Mössbauer parameters", "of": {"nucleus": "119Sn"}, "method": {"name": "r²SCAN", "program": "dft", "known_error": "In our tests its isomer shifts missed 27 measured ones by 0.12 mm/s on average, and its splittings were typically a quarter off, and too large for tin(II)."}, "notes": ["The parameters are for atoms at rest. Velocities are for the γ ray of 23.87 keV. The splitting has the sign of eQVzz, for the excited level's tabulated quadrupole moment Q of −132 mb (Stone, IAEA, INDC(NDS)-0833, 2021). A site's number counts its element's sites in the structure's order.", "The isomer shift is against CaSnO₃ or SnO₂, from the density at the nucleus by a straight line that is fitted to the measured shifts of 27 sites. How well it ranks similar crystals hasn't been tested.", "Spin–orbit coupling is left out, which can move the gradients at and beside Sn. In our tests it moved some heavy elements' by next to nothing, and Bi's in Bi₂Se₃ by over half.", "The remaining notes are on the crystal's structure and ground state.", "r²SCAN puts grey tin, the reference for Sn, about 0.1 eV per atom too far below white tin, the metal (against the real difference in Mehl et al., arXiv:2010.07168). So a metal's formation energy can be about 0.1 eV too high for each Sn atom, as our fit to measured intermetallics also finds, with a wide scatter. That changes its energy above the hull only where elemental Sn is a competing phase."], "caution": "Some of these results are doubtful; see the notes after them.", "structure": {"cell": {"a": 6.009, "b": 41.705, "c": 4.808}, "sites": [["Ag", "4c", 0, 0.0406, 0.25], ["Ag", "4c", 0, 0.1658, 0.25], ["Ag", "4c", 0, 0.2907, 0.25], ["Ag", "4c", 0, 0.4159, 0.25], ["Ag", "8g", 0.2445, 0.9795, 0.25], ["Ag", "8g", 0.2497, 0.2297, 0.25], ["Ag", "8g", 0.2496, 0.3547, 0.25], ["Ag", "8g", 0.2497, 0.1048, 0.25], ["Sn", "4c", 0, 0.5417, 0.25], ["Sn", "4c", 0, 0.6666, 0.25], ["Sn", "4c", 0, 0.7916, 0.25], ["Sn", "4c", 0, 0.9164, 0.25]], "relaxed_in": "r²SCAN", "starting_structure": "a guess, made by putting other elements into another crystal's structure, and relaxing or resizing it with learned potentials"}, "values": {"sites": {"Sn1": {"isomer_shift_mm_per_s": 2.15, "quadrupole_splitting_mm_per_s": 0.05}, "Sn2": {"isomer_shift_mm_per_s": 2.12, "quadrupole_splitting_mm_per_s": null}, "Sn3": {"isomer_shift_mm_per_s": 2.12, "quadrupole_splitting_mm_per_s": null}, "Sn4": {"isomer_shift_mm_per_s": 2.1, "quadrupole_splitting_mm_per_s": -0.06}}, "mean_isomer_shift_mm_per_s": 2.12}, "ground_state": {"method": "r²SCAN", "program": "dft", "energy_above_hull_meV_per_atom": 18, "magnetic_order": "none"}, "notes_on_the_results": {"notes": ["At Sn1, a coarser mesh of k-points changes the quadrupole splitting by 0.02 mm/s.", "At Sn1 the asymmetry is so near 1 that the quadrupole splitting and Vzz have no sign.", "So its gradient, in 10²¹ V/m², isn't given as a value: Vzz = ±0.50 and η = 0.97.", "At Sn2 the calculation gives a quadrupole splitting of +0.03 mm/s, from Vzz = −0.41 along a (towards a neighbouring Ag) and η = 0.37 (a coarser mesh of k-points changes it by 0.05 mm/s), with Vzz in 10²¹ V/m². The mesh changes the quadrupole splitting by more than its size, so it isn't given as a value.", "At Sn3 the quadrupole splitting comes out as 0.07 mm/s in size. That isn't given as a value, since a coarser mesh of k-points changes it by 0.05 mm/s.", "At Sn4, a coarser mesh of k-points changes the quadrupole splitting by 0.03 mm/s.", "So its gradient, in 10²¹ V/m², isn't given as a value: Vzz = +0.64 along b and η = 0.58.", "By Löwdin's projections, Sn1's valence shell holds 1.68 s and 3.25 p electrons, of which the p orbital along the axis of Vzz holds 1.07 electrons, and the two across it 1.09 each on average; Sn2's valence shell holds 1.66 s and 3.29 p electrons, of which the p orbital along the axis of Vzz holds 1.08 electrons, and the two across it 1.10 each on average; Sn4's valence shell holds 1.66 s and 3.29 p electrons, of which the p orbital along the axis of Vzz holds 1.10 electrons, and the two across it 1.09 each on average. These counts move charge from anions to cations, so they compare only between sites with like neighbours, and to about 0.03 electron. In our tests an imbalance of under 0.2 electron followed the gradient poorly. In a few test crystals an s electron was worth about +3.6 mm/s of shift, and a p electron −0.4."]}, "run_times": {"this_property": ["r²SCAN single point with electric field gradients, 2 runs (32 atoms): 35 s (84 k-points) and 59 s (168 k-points) on 16 vCPUs (AMD EPYC).", "r²SCAN single point (32 atoms, 140 k-points): 65 s on 16 vCPUs (AMD EPYC).", "Together these used 42 vCPU-minutes."]}}